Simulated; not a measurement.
{"material": "amorphous SiO₂/largely crystalline HfO₂ with an oxide layer of 50% Dy and 50% Gd", "family": "dipole layers between amorphous silica and largely crystalline hafnia", "design": {"dopant": "Dy", "codopant": "Gd", "share": 50}, "added_cations_1e14_per_cm2": {"Dy": 3.63, "Gd": 3.63}, "method": "Learned potentials made this structure. NEP89 quenched the two films, and PET-MAD relaxed them, and then, with every mass set to 25 u, melted the middle of the stack at 5000 K, held it at 3200 K for 4.5 ps, cooled it to 1400 K in 9 ps and then to 100 K, and relaxed it. r²SCAN in VASP at 420 eV (PAW, Γ point, dipole correction) then relaxed it for up to 12 steps, towards 0.12 eV/Å. Atoms tagged 0 stayed where the potentials put them, and those tagged 2 moved as one body. A threshold shift is the vacuum step of a blank, which is the same stack with a layer of HfO₂, less this stack's. The learned potential is poor for open 4f shells, so it melted Y in place of Dy, and only the DFT relaxation tells the two apart. There Dy is trivalent, with its 4f electrons held in the core, so their levels are left out of the gap. The learned potential is poor for open 4f shells, so it melted Y in place of Gd, and only the DFT relaxation tells the two apart. There Gd is trivalent, with its 4f electrons held in the core, so their levels are left out of the gap. Our DFT code has no PAW file of Eu, Gd or Yb with 4f in the core, so VASP calculated these cells. The undoped ones are our DFT code's.", "check_against_measurements": "This method missed its check: for six elements, differences between mean shifts were 0.32 V off, where 0.25 was allowed and predicting no change gives 0.44. That supports a large change's direction, and not its size. The other quantities are unchecked. Measured with Dy alone, in other stacks: about −0.25 V from a 1 nm cap, of which an unknown share reached the interface (Van Elshocht et al., Journal of Vacuum Science and Technology B 27, 209, 2009). Measured with Gd alone, in other stacks: about −0.35 V from a cap of unknown dose, though +0.11 V without the gate's silicon overlayer (Caraveo-Frescas et al., Applied Physics Letters, 2012).", "limits": "There is no silicon channel, gate metal or fixed charge, and the layer was put at the interface by hand. The potentials have no explicit long-range electrostatics. PET-MAD's energies favour large dipoles more than r²SCAN's do, so it probably exaggerates differences between layers. The slab's free faces can set its gap. The melt's height is fixed by an assumed volume for each oxide, which the added thickness mostly repeats.", "note": "This is one small glass. Its step scatters from glass to glass by 0.6 to 1.2 V, depending on the layer, so only the mean of many is a prediction. A state's shares are of its weight inside VASP's PAW spheres, and another division would give other shares.", "caution": "Some of these results are doubtful; see the notes after them.", "zero_of_the_shifts": "The blank only adds HfO₂ to HfO₂, which should shift nothing, yet its vacuum step lies 0.26 ± 0.05 V from that of the stack with no layer, for an unknown cause. So the zero of these shifts is unsure by about that much, and those from the blank were mostly more negative than the measured ones.", "threshold_shift_of_all_cells_V": {"mean": -0.397, "standard_error": 0.07, "cells": 128, "mean_from_the_stack_with_no_layer": -0.133}, "r2SCAN": {"vacuum_step_hafnia_less_silica_eV": -1.593, "slab_gap_eV": 4.044, "highest_filled_state_shares": {"O": 0.92, "Si": 0.0, "Hf": 0.02, "Dy": 0.03, "Gd": 0.03}, "lowest_empty_state_shares": {"O": 0.15, "Si": 0.0, "Hf": 0.81, "Dy": 0.0, "Gd": 0.04}, "threshold_shift_V": 0.242, "largest_force_left_eV_per_angstrom": 0.358, "dopants": {"Dy": {"effective_coordination_number": 5.29, "oxygen_bond_angstrom": 2.281, "share_of_its_oxygens_on_Si": 0.41, "share_of_its_oxygens_on_Hf": 0.71}, "Gd": {"effective_coordination_number": 4.8, "oxygen_bond_angstrom": 2.264, "share_of_its_oxygens_on_Si": 0.33, "share_of_its_oxygens_on_Hf": 0.86}}, "Si_O_Si_bridges": 41, "oxygens_on_one_Si": 14, "O_O_bonds": 0}, "structure_from_the_learned_potentials": {"cell_angstrom": [10.5, 10.5, 29.0], "elements": "O O O O Si O O Si O Si O Si O O O O O Si Si O O Si Si Si O Si O O O Si O O O Si Si O O O Si O Si O O Si O Si O O Si O O O O O Si O O O O O O Si O Si Si O O O Si O O Si O O Hf O O O O O Hf O Hf Hf O O O Hf Hf O Hf Hf O O Hf Hf O O O O O O O O O Hf O O Hf Hf O O O O O O O Hf O O O Hf Hf Hf O Hf Hf O O O Hf O O O Hf O O O Hf O Hf O Hf O O O O O Dy O Gd O Gd O O O Dy O O Gd Gd O Dy Dy", "tags": "11101010110011101010101001111111010100000111000000000001100111001111000111221212221211212222211111112212122121221211212111211122221221122111212211111111111111111111", "positions_angstrom": [[0.915, 4.271, 10.366], [7.476, 8.189, 9.647], [9.635, 0.089, 11.413], [5.884, 2.443, 5.512], [0.84, 2.885, 11.194], [0.564, 1.267, 5.427], [4.209, 0.753, 12.214], [8.22, 1.629, 8.312], [8.94, 6.174, 9.516], [2.021, 5.418, 10.136], [4.979, 0.571, 7.278], [3.121, 4.092, 7.695], [6.18, 8.609, 12.034], [0.569, 9.273, 9.7], [2.22, 9.101, 15.164], [8.508, 2.124, 5.273], [7.459, 6.45, 11.634], [9.2, 8.319, 5.89], [1.55, 8.204, 9.018], [8.0, 7.351, 5.284], [5.549, 0.881, 9.916], [5.835, 0.018, 8.531], [6.534, 7.614, 10.857], [1.862, 1.843, 8.79], [3.276, 1.653, 5.644], [4.429, 7.852, 9.024], [8.337, 1.929, 9.884], [3.15, 4.978, 9.056], [9.989, 5.72, 12.202], [1.168, 9.7, 16.246], [9.832, 2.649, 11.916], [9.477, 8.034, 11.368], [7.012, 6.582, 7.561], [9.071, 6.483, 11.142], [3.934, 6.487, 6.182], [3.055, 8.486, 9.558], [9.583, 1.3, 7.509], [5.411, 6.386, 5.488], [4.66, 1.943, 6.462], [0.157, 7.94, 5.24], [6.974, 6.236, 5.959], [1.165, 8.968, 12.326], [3.184, 1.77, 9.732], [8.804, 1.446, 11.336], [1.915, 0.639, 7.698], [9.534, 1.0, 5.906], [1.792, 3.168, 7.827], [2.84, 7.321, 5.323], [8.152, 7.243, 8.521], [7.395, 0.229, 8.124], [2.162, 9.77, 5.437], [4.149, 7.168, 7.624], [7.429, 4.682, 5.641], [3.195, 5.057, 6.407], [1.643, 8.293, 5.82], [7.765, 1.428, 12.586], [5.205, 6.978, 10.151], [9.048, 9.944, 5.639], [7.467, 2.858, 7.554], [9.192, 8.417, 18.197], [2.688, 5.763, 11.571], [8.507, 9.768, 15.493], [4.41, 3.12, 7.551], [1.981, 0.748, 6.053], [4.39, 1.676, 10.852], [0.71, 1.817, 9.936], [5.426, 9.022, 8.647], [2.007, 2.767, 12.274], [7.337, 3.072, 5.946], [9.196, 7.953, 7.493], [1.437, 8.235, 7.417], [0.024, 9.256, 11.243], [5.297, 5.428, 13.529], [4.088, 4.922, 18.186], [2.186, 0.535, 23.332], [0.434, 6.934, 23.756], [2.424, 5.584, 14.158], [2.19, 9.782, 21.747], [5.224, 8.32, 14.499], [5.687, 9.789, 21.744], [9.185, 0.536, 23.33], [5.687, 7.262, 21.945], [9.331, 9.824, 19.6], [5.686, 0.539, 23.328], [7.432, 3.377, 20.126], [8.489, 3.855, 15.009], [5.686, 2.012, 21.938], [9.168, 2.3, 14.036], [7.438, 8.376, 22.228], [7.437, 4.494, 23.701], [5.686, 5.788, 23.333], [0.438, 3.122, 22.23], [3.938, 4.493, 23.704], [0.412, 8.469, 20.136], [3.8, 4.404, 12.868], [4.154, 8.998, 15.886], [4.508, 0.289, 15.056], [6.728, 3.929, 17.588], [1.555, 8.942, 17.7], [10.405, 5.862, 16.428], [0.436, 4.492, 23.701], [9.187, 7.257, 21.935], [1.878, 3.637, 17.658], [7.44, 6.936, 23.755], [5.228, 8.755, 17.864], [7.437, 3.126, 22.227], [2.186, 7.254, 21.942], [9.287, 3.351, 17.776], [3.935, 8.374, 22.232], [9.146, 4.187, 19.634], [7.437, 9.744, 23.703], [0.435, 9.741, 23.698], [3.572, 7.048, 16.644], [2.187, 2.005, 21.94], [7.329, 8.954, 19.878], [8.865, 5.879, 18.72], [3.934, 6.934, 23.76], [5.763, 4.341, 19.258], [9.188, 2.008, 21.94], [8.336, 0.933, 15.329], [3.581, 3.234, 14.567], [2.106, 9.74, 19.644], [3.936, 3.125, 22.229], [2.426, 4.286, 19.453], [3.605, 0.427, 19.328], [7.293, 7.848, 17.928], [2.186, 5.785, 23.333], [5.686, 4.54, 21.746], [3.936, 1.685, 23.756], [3.938, 9.743, 23.705], [5.388, 10.078, 19.574], [7.435, 1.686, 23.753], [9.184, 9.785, 21.745], [0.457, 1.91, 14.41], [8.645, 5.019, 16.605], [9.187, 4.534, 21.744], [0.436, 1.683, 23.759], [2.178, 6.254, 19.188], [4.081, 6.977, 18.538], [3.827, 8.404, 20.073], [9.186, 5.788, 23.327], [4.076, 3.367, 20.124], [0.437, 8.371, 22.227], [2.189, 4.534, 21.748], [7.433, 6.632, 16.263], [1.208, 6.716, 9.596], [0.51, 3.454, 20.008], [9.057, 0.785, 18.314], [6.736, 6.955, 13.918], [6.217, 1.103, 18.835], [7.462, 1.804, 17.326], [7.928, 9.067, 14.175], [1.232, 6.849, 12.967], [7.442, 9.492, 16.702], [0.635, 0.534, 19.674], [1.561, 0.732, 16.498], [5.947, 10.316, 13.347], [10.108, 9.433, 15.803], [6.003, 6.387, 19.025], [2.999, 4.795, 16.042], [0.352, 7.056, 18.169], [4.665, 3.166, 11.448], [0.507, 1.928, 17.959], [2.625, 1.363, 14.041]]}, "structure_after_r2SCAN": {"cell_angstrom": [10.5, 10.5, 29.0], "elements": "O O O O Si O O Si O Si O Si O O O O O Si Si O O Si Si Si O Si O O O Si O O O Si Si O O O Si O Si O O Si O Si O O Si O O O O O Si O O O O O O Si O Si Si O O O Si O O Si O O Hf O O O O O Hf O Hf Hf O O O Hf Hf O Hf Hf O O Hf Hf O O O O O O O O O Hf O O Hf Hf O O O O O O O Hf O O O Hf Hf Hf O Hf Hf O O O Hf O O O Hf O O O Hf O Hf O Hf O O O O O Dy O Gd O Gd O O O Dy O O Gd Gd O Dy Dy", "tags": "11101010110011101010101001111111010100000111000000000001100111001111000111221212221211212222211111112212122121221211212111211122221221122111212211111111111111111111", "positions_angstrom": [[0.829, 4.235, 10.3], [7.513, 8.221, 9.64], [9.36, -0.029, 11.228], [5.884, 2.443, 5.512], [0.781, 2.863, 11.144], [0.564, 1.267, 5.427], [4.152, 0.796, 12.134], [8.22, 1.629, 8.312], [8.889, 6.142, 9.518], [1.913, 5.415, 10.082], [4.979, 0.571, 7.278], [3.121, 4.092, 7.695], [6.059, 8.637, 11.894], [0.534, 9.248, 9.674], [2.068, 8.736, 14.856], [8.508, 2.124, 5.273], [7.438, 6.498, 11.624], [9.2, 8.319, 5.89], [1.505, 8.165, 9.006], [8.0, 7.351, 5.284], [5.574, 0.931, 9.896], [5.835, 0.018, 8.531], [6.516, 7.619, 10.786], [1.862, 1.843, 8.79], [3.276, 1.653, 5.644], [4.398, 7.816, 9.04], [8.323, 2.029, 9.857], [3.098, 4.974, 9.06], [9.907, 5.571, 12.207], [1.108, 9.542, 15.886], [9.82, 2.509, 11.911], [9.649, 7.888, 11.419], [7.012, 6.582, 7.561], [9.049, 6.398, 11.147], [3.934, 6.487, 6.182], [3.002, 8.364, 9.613], [9.583, 1.3, 7.509], [5.411, 6.386, 5.488], [4.66, 1.943, 6.462], [0.157, 7.94, 5.24], [6.974, 6.236, 5.959], [1.059, 9.24, 12.357], [3.184, 1.788, 9.701], [8.684, 1.411, 11.28], [1.915, 0.639, 7.698], [9.534, 1.0, 5.906], [1.792, 3.168, 7.827], [2.84, 7.321, 5.323], [8.152, 7.243, 8.521], [7.395, 0.229, 8.124], [2.162, 9.77, 5.437], [4.149, 7.168, 7.624], [7.429, 4.682, 5.641], [3.195, 5.057, 6.407], [1.643, 8.293, 5.82], [7.635, 1.455, 12.497], [5.238, 6.894, 10.08], [9.048, 9.944, 5.639], [7.467, 2.858, 7.554], [9.04, 8.481, 17.899], [2.549, 5.813, 11.509], [8.404, 9.788, 15.251], [4.41, 3.12, 7.551], [1.981, 0.748, 6.053], [4.396, 1.717, 10.791], [0.704, 1.759, 9.928], [5.359, 9.05, 8.756], [1.929, 2.787, 12.242], [7.337, 3.072, 5.946], [9.196, 7.953, 7.493], [1.437, 8.235, 7.417], [-0.04, 9.284, 11.199], [5.1, 5.464, 13.49], [3.928, 4.971, 17.982], [2.027, 0.638, 22.957], [0.275, 7.037, 23.381], [2.272, 5.495, 14.02], [2.031, 9.885, 21.373], [5.119, 8.373, 14.285], [5.528, 9.892, 21.37], [9.027, 0.639, 22.955], [5.528, 7.365, 21.57], [9.197, 9.948, 19.214], [5.528, 0.642, 22.954], [7.284, 3.43, 19.778], [8.111, 3.928, 14.727], [5.528, 2.115, 21.564], [9.04, 2.456, 13.916], [7.279, 8.479, 21.853], [7.278, 4.597, 23.326], [5.527, 5.892, 22.958], [0.279, 3.224, 21.855], [3.779, 4.596, 23.33], [0.271, 8.612, 19.784], [3.672, 4.43, 12.723], [4.0, 8.955, 15.65], [4.352, 0.268, 14.887], [6.511, 4.01, 17.288], [1.504, 8.891, 17.379], [10.044, 6.033, 15.987], [0.278, 4.594, 23.326], [9.028, 7.36, 21.56], [1.745, 3.618, 17.321], [7.281, 7.039, 23.38], [5.097, 8.774, 17.564], [7.279, 3.229, 21.852], [2.028, 7.358, 21.567], [9.113, 3.43, 17.388], [3.777, 8.477, 21.857], [9.008, 4.185, 19.255], [7.278, 9.847, 23.328], [0.276, 9.844, 23.324], [3.528, 7.02, 16.379], [2.028, 2.108, 21.566], [7.183, 9.0, 19.56], [8.68, 5.897, 18.39], [3.776, 7.037, 23.385], [5.605, 4.405, 18.998], [9.029, 2.111, 21.566], [8.276, 0.952, 15.063], [3.616, 3.172, 14.354], [1.948, 9.846, 19.262], [3.777, 3.228, 21.855], [2.242, 4.28, 19.13], [3.488, 0.45, 18.905], [7.128, 7.907, 17.682], [2.027, 5.888, 22.959], [5.527, 4.643, 21.372], [3.777, 1.788, 23.381], [3.779, 9.846, 23.33], [5.233, 10.109, 19.244], [7.277, 1.789, 23.379], [9.025, 9.888, 21.37], [0.263, 2.326, 14.728], [8.38, 5.078, 16.318], [9.029, 4.637, 21.369], [0.278, 1.786, 23.384], [2.007, 6.249, 18.865], [3.916, 7.007, 18.279], [3.662, 8.47, 19.742], [9.028, 5.89, 22.953], [3.911, 3.391, 19.797], [0.279, 8.474, 21.852], [2.03, 4.636, 21.374], [7.18, 6.69, 16.031], [1.087, 6.666, 9.482], [0.348, 3.545, 19.693], [8.861, 0.893, 17.946], [6.588, 6.957, 13.79], [6.102, 1.138, 18.596], [7.203, 1.859, 16.974], [7.852, 9.04, 13.953], [1.088, 6.961, 13.02], [7.308, 9.542, 16.438], [0.526, 0.628, 19.025], [1.652, 0.549, 15.987], [5.854, 10.319, 13.202], [10.013, 9.457, 15.551], [5.84, 6.444, 18.752], [3.092, 4.741, 15.818], [0.174, 7.038, 17.836], [4.624, 3.222, 11.356], [0.332, 1.956, 17.138], [2.574, 1.376, 13.932]]}, "notes_on_the_results": {"known_limit": "Where our DFT code holds a lanthanide's 4f shell in the core, it uses pslibrary's PAW files with an added f projector. That projector was set by agreement with VASP, so a repeat in VASP isn't wholly independent. "}, "run_times": ["melt and quench of 2 cells with the learned potential PET-MAD, 64 runs (164 atoms): 2,118 to 5,476 s each on 4 vCPUs (AMD EPYC, Intel Xeon).", "r²SCAN relaxation in VASP, 128 runs (164 atoms): 1,031 to 5,583 s each on 16 vCPUs (AMD EPYC, Intel Xeon).", "HSE06 single point in VASP, 4 runs (164 atoms): 1,487 to 2,239 s each on 16 vCPUs (AMD EPYC)."]}